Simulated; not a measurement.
{"property": "formation energy and charge levels of a defect in a 2D semiconductor or insulator", "host": "monolayer BiOCl (matlockite type)", "formula": "BiOCl", "defect": "S on a site of O", "symbol": "S_O", "series": ["Atoms on a site of O, in monolayer BiOCl, with what is put in changing", "Monolayers with S on the site of an anion, with the host changing"], "method": "Plane-wave PAW DFT in our DFT code, on a free-standing monolayer that repeats only in its plane, with no symmetry and no vibrations. r²SCAN+rVV10 made 71 rough relaxations in a cell of 54 sites at one k-point, from different sites, remade bonds, random moves and net spins, and from the lowest neutral shapes among 120 relaxations in a learned potential. The search had no starts from the learned potential PET-MAD. In 3,051 other cases its starts gave a neutral form over 0.1 eV (4% of a typical gap) below the other first starts' in 1.0%, and such a form of another defect in 2.4%. That test covered only neutral states. r²SCAN+rVV10 relaxed the lowest few at each charge in the main cell of 150 sites at Γ, and HSE06, which has no dispersion here, relaxed the lowest few of those, and each charge's shape at the next. r²SCAN+rVV10 also tried HSE06's lowest. rev-vdW-DF2 relaxed only r²SCAN+rVV10's lowest, or failing that HSE06's. Each of these three functionals has its own lattice, which is held. Forces were brought under 0.025 eV/Å. The charges from −2 to +2 were tried. The screened hybrid is a single point on HSE06's structure. It is r²SCAN with a share of exact exchange that follows the sheet's calculated screening, from 16% at short range to 100% at long range. Spin–orbit coupling is only in the values that name it, which are single points with any moment along the normal. Each listed charge's lowest state in the main cell was tested by our DFT code's search for lower electronic states. A charged cell is corrected to a lone defect by our own form of the dielectric-slab correction (after Komsa and others, Phys. Rev. X 4, 031044), with r²SCAN+rVV10's static polarisabilities and the far atoms' potentials.", "lab_check_and_known_error": "This kind missed its lab check for levels, sites and ionisation energies, and passed it for the type of doping. The levels were measured by tunnelling in Mo and W dichalcogenides on substrates, while these sheets are free, and are themselves uncertain by 0.1 to 0.35 eV. With spin–orbit shifts added, HSE06's one-electron levels missed 21 measured depths by 0.30 eV on average (14% of the gap, against a mark of 10%), mostly by being shallower, and ordered 87% of clearly different pairs rightly. Its charge transition levels missed 12 by 0.29 eV (15%), the screened hybrid's by 0.27 (14%), and both ordered only 55% rightly. HSE06 had the measured type of doping in 24 of 26 cases, and the site, shape or spin in 10 of 14, some of them measured on thicker crystals, and two hosts' ionisation energies missed by 3% on average. Before doubtful measurements were set aside those were 25 of 29, 10 of 15 and, for three hosts, 6%. No formation energy was checked against a measurement. In r²SCAN+rVV10, and mostly in Mo and W dichalcogenides, a cell about twice as large moved formation energies and levels by 0.02 eV on average (under 1% of the mean energy or gap), though a shallow carrier's can move by 0.2. In that functional VASP repeated 49 formation energies to 0.02 eV on average (0.7% of their mean size), and 99 levels to under 0.01 eV (0.3% of the gap). In 59 cases from across this kind, a search with three times the starts found an HSE06 state that was over 0.1 eV lower (4% of a typical gap) at 10 of 195 charges, by up to 0.85 eV, though at none in a Mo or W dichalcogenide.", "definitions": "A defect counts as named while its guests stay near their sites and no other atom leaves its own by most of a bond. Other defects of the same atoms, such as swaps, weren't searched in full. Charge transition levels are thermodynamic, between the lowest shapes and spins found at each charge, and include the weakly screened energy of charging a sheet in vacuum. Of the band gaps, only the screened hybrid's and G₀W₀'s have that energy too, so a level just beyond another method's edge (a negative depth) can be inside a free sheet's gap. The screened hybrid's depths can be a few tenths of an eV too large, as its gap is mostly wider than G₀W₀'s and lacks spin–orbit coupling. A substrate or a dielectric would narrow the gap, and make donors and acceptors shallower. A carrier spreads over the cell if its mean weight on the outer half of the atoms is over 60% of that on all. A charge that is only such a carrier isn't counted, and a method that doesn't hold a charge has no value for its levels. A defect that is positive at mid-gap acts as a donor, and one that is negative as an acceptor, while a neutral one may still be a deep trap. There two charges are given where a level lies within 0.1 eV, and a neutral defect's spread carrier counts as given up. The screening length is 2π times the in-plane polarisability. One-electron levels are Kohn–Sham eigenvalues above that method's valence band, aligned by the far atoms with no charge correction. They're among the ten bands on either side of the last filled one, less those that spread over the cell. Without spin or spin–orbit coupling each holds two electrons. HSE06's solid reservoirs have r²SCAN+rVV10's cells, which are scaled to its own minimum unless they hold layers, chains or molecules. In a limit that is rich in one of the host's elements, the monolayer sets the other's, and no further compound is considered. A method in which the monolayer is unstable against its elements has no such limits. Heights count from the bent sheet, and nearest atoms are in Å from the defect's middle, with z along the normal. Moments are Hirshfeld's. A small v is a vacancy.", "notes": ["S_O(+1) is counted, in r²SCAN+rVV10 and the runs that start from it, with another shape. There: One S lies 0.06 Å along the normal and 0.28 Å sideways from a site of O, with 4 Bi at 2.61, 2.63 and 2.67 (×2) Å. From it, that site's other neighbours are 4 O at 2.46, 2.87, 2.90 and 2.94 Å. Of the host's atoms, these have drawn apart: Bi–O from 2.30 to 2.95 Å.", "The charge +3 wasn't tried, and may be stable too."], "host_values": {"lattice_constants_Å": {"HSE06": [3.855], "r²SCAN+rVV10": [3.851], "rev-vdW-DF2": [3.877]}, "bonds_in_HSE06_Å": {"Bi–O": [2.3], "Bi–Cl": [3.06]}, "band_gap_eV": {"HSE06": 3.77, "screened hybrid": 4.93, "r²SCAN+rVV10": 3.2, "rev-vdW-DF2": 2.75, "r²SCAN+rVV10 with spin–orbit coupling": 2.85, "G₀W₀ from r²SCAN, on HSE06's structure": 4.82}, "valence_band_from_the_vacuum_eV": {"HSE06": -8.18, "screened hybrid": -8.81, "r²SCAN+rVV10": -7.71, "rev-vdW-DF2": -7.66, "r²SCAN+rVV10 with spin–orbit coupling": -7.74}, "static_screening_length_in_r²SCAN+rVV10_Å": 226.0, "carriers_trapped_by_the_perfect_sheet": {"about": "In the same cells and methods, the sheet with no defect was searched for a pair of holes or of electrons that traps itself, from joined atoms and broken bonds, and in HSE06 for a single carrier, from a few distortions. A positive depth means that they are lower trapped than in the band, and a negative one that the state is metastable. No barrier to trapping was calculated, and none of this was checked against a measurement.", "states": [{"carriers": "two electrons", "structure_in_HSE06": "Of the host's atoms, these have drawn together: Bi–Bi from 3.86 to 3.00 Å. Of the host's atoms, these have drawn apart: Bi–O from 2.30 to 2.90 Å and Bi–O from 2.30 to 2.91 Å.", "transition": "(0/-2)", "below_the_conduction_band_eV": {"HSE06": -0.48, "screened hybrid": 0.02, "r²SCAN+rVV10": -0.71}}, {"carriers": "a hole", "structure_in_HSE06": "No bond is made or broken. The largest moment is 0.16 μB, on Bi.", "transition": "(+1/0)", "above_the_valence_band_eV": {"HSE06": -0.05, "screened hybrid": 0.51}}, {"carriers": "two holes", "structure_in_HSE06": "One O lies 1.30 Å sideways from a site of O, with 1 O at 1.45 Å and 2 Bi at 2.29 Å. From it, that site's other neighbours are 3 O at 3.00 (×2) and 3.87 Å and 2 Bi at 3.45 Å.", "transition": "(+2/0)", "above_the_valence_band_eV": {"HSE06": 0.07, "screened hybrid": 0.5, "r²SCAN+rVV10": -0.53}}]}, "formation_energy_eV_per_formula_unit": {"HSE06": -3.67, "r²SCAN+rVV10": -4.31, "rev-vdW-DF2": -4.11}}, "formation_energy_when_neutral_eV": {"from α-S and O₂ gas": {"HSE06": 3.12, "r²SCAN+rVV10": 3.6, "rev-vdW-DF2": 3.44}}, "charge_with_the_Fermi_level_at_mid_gap": {"HSE06": "0", "screened hybrid": "0", "r²SCAN+rVV10": "0", "rev-vdW-DF2": "0"}, "charges_stable_within_the_gap": {"HSE06": [2, 0, -2], "screened hybrid": [2, 0, -2]}, "charge_transition_levels": [{"transition": "(+2/+1)", "from_the_vacuum_eV": {"HSE06": -6.33, "screened hybrid": -6.54, "r²SCAN+rVV10": -6.48, "rev-vdW-DF2": -6.49, "r²SCAN+rVV10 with spin–orbit coupling": -6.48}, "above_the_valence_band_eV": {"HSE06": 1.85, "screened hybrid": 2.27, "r²SCAN+rVV10": 1.23, "rev-vdW-DF2": 1.17, "r²SCAN+rVV10 with spin–orbit coupling": 1.25}, "below_the_conduction_band_eV": {"HSE06": 1.92, "screened hybrid": 2.67, "r²SCAN+rVV10": 1.97, "rev-vdW-DF2": 1.58, "r²SCAN+rVV10 with spin–orbit coupling": 1.59}, "notes_on_the_results": {"caution": ["At the charge +1, r²SCAN+rVV10 has another shape or spin than HSE06, and rev-vdW-DF2 starts from that. In HSE06 the charge +1 is never the lowest (negative U)."]}}, {"transition": "(+1/0)", "from_the_vacuum_eV": {"HSE06": -7.65, "screened hybrid": -7.71, "r²SCAN+rVV10": -7.52, "rev-vdW-DF2": -7.46, "r²SCAN+rVV10 with spin–orbit coupling": -7.6}, "above_the_valence_band_eV": {"HSE06": 0.53, "screened hybrid": 1.1, "r²SCAN+rVV10": 0.19, "rev-vdW-DF2": 0.2, "r²SCAN+rVV10 with spin–orbit coupling": 0.13}, "below_the_conduction_band_eV": {"HSE06": 3.24, "screened hybrid": 3.83, "r²SCAN+rVV10": 3.0, "rev-vdW-DF2": 2.55, "r²SCAN+rVV10 with spin–orbit coupling": 2.71}, "notes_on_the_results": {"caution": ["At the charge +1, r²SCAN+rVV10 has another shape or spin than HSE06, and rev-vdW-DF2 starts from that. In HSE06 the charge +1 is never the lowest (negative U)."]}}, {"transition": "(0/-1)", "from_the_vacuum_eV": {"HSE06": -4.55, "screened hybrid": -4.54, "r²SCAN+rVV10": -4.32, "rev-vdW-DF2": -4.33, "r²SCAN+rVV10 with spin–orbit coupling": -4.8}, "above_the_valence_band_eV": {"HSE06": 3.63, "screened hybrid": 4.27, "r²SCAN+rVV10": 3.39, "rev-vdW-DF2": 3.33, "r²SCAN+rVV10 with spin–orbit coupling": 2.94}, "below_the_conduction_band_eV": {"HSE06": 0.14, "screened hybrid": 0.66, "r²SCAN+rVV10": -0.2, "rev-vdW-DF2": -0.58, "r²SCAN+rVV10 with spin–orbit coupling": -0.09}, "notes_on_the_results": {"caution": ["In HSE06 the charge -1 is never the lowest (negative U)."]}}, {"transition": "(-1/-2)", "from_the_vacuum_eV": {"HSE06": -4.76, "screened hybrid": -4.69, "r²SCAN+rVV10": -4.61, "rev-vdW-DF2": -4.82, "r²SCAN+rVV10 with spin–orbit coupling": -4.82}, "above_the_valence_band_eV": {"HSE06": 3.42, "screened hybrid": 4.12, "r²SCAN+rVV10": 3.1, "rev-vdW-DF2": 2.84, "r²SCAN+rVV10 with spin–orbit coupling": 2.92}, "below_the_conduction_band_eV": {"HSE06": 0.35, "screened hybrid": 0.82, "r²SCAN+rVV10": 0.09, "rev-vdW-DF2": -0.09, "r²SCAN+rVV10 with spin–orbit coupling": -0.07}, "notes_on_the_results": {"caution": ["In HSE06 the charge -1 is never the lowest (negative U)."]}}, {"transition": "(+2/0)", "from_the_vacuum_eV": {"HSE06": -6.99, "screened hybrid": -7.12, "r²SCAN+rVV10": -7.0, "rev-vdW-DF2": -6.97, "r²SCAN+rVV10 with spin–orbit coupling": -7.04}, "above_the_valence_band_eV": {"HSE06": 1.19, "screened hybrid": 1.68, "r²SCAN+rVV10": 0.71, "rev-vdW-DF2": 0.69, "r²SCAN+rVV10 with spin–orbit coupling": 0.69}, "below_the_conduction_band_eV": {"HSE06": 2.58, "screened hybrid": 3.25, "r²SCAN+rVV10": 2.49, "rev-vdW-DF2": 2.07, "r²SCAN+rVV10 with spin–orbit coupling": 2.15}}, {"transition": "(0/-2)", "from_the_vacuum_eV": {"HSE06": -4.65, "screened hybrid": -4.61, "r²SCAN+rVV10": -4.46, "rev-vdW-DF2": -4.57, "r²SCAN+rVV10 with spin–orbit coupling": -4.81}, "above_the_valence_band_eV": {"HSE06": 3.53, "screened hybrid": 4.19, "r²SCAN+rVV10": 3.25, "rev-vdW-DF2": 3.09, "r²SCAN+rVV10 with spin–orbit coupling": 2.93}, "below_the_conduction_band_eV": {"HSE06": 0.24, "screened hybrid": 0.74, "r²SCAN+rVV10": -0.05, "rev-vdW-DF2": -0.33, "r²SCAN+rVV10 with spin–orbit coupling": -0.08}}], "agreement_of_the_methods": "HSE06, r²SCAN+rVV10 and rev-vdW-DF2 agree on the sign of the formation energy from the elements, and span 0.48 eV, or 13% of the largest. HSE06, screened hybrid, r²SCAN+rVV10 and rev-vdW-DF2 agree on its charge at mid-gap. From the vacuum, the 4 functionals' (+2/+1) levels span 0.21 eV, or 6% of HSE06's gap. From the vacuum, the 4 functionals' (+1/0) levels span 0.25 eV, or 7% of HSE06's gap. From the vacuum, the 4 functionals' (0/-1) levels span 0.23 eV, or 6% of HSE06's gap. From the vacuum, the 4 functionals' (-1/-2) levels span 0.21 eV, or 6% of HSE06's gap. From the vacuum, the 4 functionals' (+2/0) levels span 0.15 eV, or 4% of HSE06's gap. From the vacuum, the 4 functionals' (0/-2) levels span 0.19 eV, or 5% of HSE06's gap.", "states": [{"charge": 2, "method": "HSE06", "net_spin_μB": 0, "structure": "One S lies 0.06 Å along the normal and 0.96 Å sideways from a site of O, with 1 O at 1.66 Å and 2 Bi at 2.61 and 2.66 Å. From it, that site's other neighbours are 3 O at 3.03, 3.08 and 3.47 Å and 2 Bi at 3.12 Å. Of the host's atoms, these have drawn together: Bi–Cl from 3.06 to 2.64 Å, Bi–Cl from 3.06 to 2.69 Å and Bi–Cl from 3.06 to 2.71 Å. Of the host's atoms, these have drawn apart: Bi–Cl from 3.06 to 3.70 Å, Bi–Cl from 3.06 to 3.78 Å, Bi–O from 2.30 to 2.82 Å and Bi–O from 2.30 to 3.03 Å.", "Bader_charges_e": ["S +0.02"], "one_electron_levels_in_the_gap_eV": {"HSE06": ["0.33: filled, 38% on Cl, 23% on S, 21% on O, 19% on Bi", "0.72: filled, 43% on S, 30% on Cl, 16% on O, 11% on Bi", "3.46: empty, 40% on Bi, 21% on S, 20% on O, 19% on Cl"], "r²SCAN+rVV10 with spin–orbit coupling": ["0.20 (×2): filled", "0.57 (×2): filled", "2.45 (×2): empty"]}, "charge_correction_eV": 2.17, "nearest_atoms": ["S 0.00 0.00 -0.07", "O 1.11 -1.22 0.04", "Bi -0.64 2.75 1.29", "Bi -2.81 0.55 -1.31", "O -2.48 2.43 -0.01", "Bi 1.58 1.11 -1.82", "Bi -1.12 -1.62 1.72", "O -2.74 -1.40 0.20", "O 1.37 2.69 -0.27", "Cl -0.84 -1.64 -2.75", "Cl -2.54 0.57 2.69", "O 3.18 0.71 -0.18", "Cl 1.53 0.76 2.71", "Cl -0.62 2.50 -2.74", "O -0.79 -3.26 0.15", "Bi 3.15 -1.12 1.23", "Bi 1.09 -3.22 -1.26", "O -4.58 0.60 -0.02", "O -0.66 4.52 -0.01", "Bi 3.17 2.60 1.13", "Cl 3.11 -1.32 -2.70", "Bi -2.66 -3.26 -1.17", "O 3.07 -3.14 0.00", "Cl 1.21 -3.23 2.71", "Bi -4.57 2.53 1.24", "Bi -2.60 4.51 -1.25", "Bi -4.74 -1.34 1.30", "Bi 1.29 4.70 -1.33"], "next_states_found": [{"higher_by_eV": {"HSE06": 1.36}, "net_spin_μB": 2, "structure": "One S lies 0.35 Å along the normal and 0.69 Å sideways from a site of O, with 3 Bi at 2.63, 2.72 and 2.88 Å. From it, that site's other neighbours are 4 O at 2.23, 2.93, 3.01 and 3.39 Å and 1 Bi at 3.11 Å. Of the host's atoms, these have drawn together: Bi–Cl from 3.06 to 2.66 Å and Bi–Cl from 3.06 to 2.68 Å. Of the host's atoms, these have drawn apart: Bi–O from 2.30 to 3.37 Å."}]}, {"charge": 1, "method": "HSE06", "net_spin_μB": 1, "structure": "One S lies 0.23 Å along the normal and 0.29 Å sideways from a site of O, with 4 Bi at 2.65, 2.67 (×2) and 2.83 Å. From it, that site's other neighbours are 4 O at 2.80, 2.83, 3.01 and 3.08 Å. Of the host's atoms, these have drawn together: Bi–Cl from 3.06 to 2.69 Å. Of the host's atoms, these have drawn apart: Bi–O from 2.30 to 3.02 Å and Bi–O from 2.30 to 3.24 Å.", "largest_moments_μB": ["S 0.48", "Cl 0.28", "Bi 0.07"], "Bader_charges_e": ["S -0.59"], "one_electron_levels_in_the_gap_eV": {"HSE06": ["0.09 (×2): up, filled, 40% on Cl, 24% on O, 20% on Bi, 15% on S", "0.14 (×2): down, filled, 38% on Cl, 22% on O, 20% on Bi, 20% on S", "1.69: down, empty, 43% on S, 38% on Cl, 13% on Bi, 6% on O"], "r²SCAN+rVV10 with spin–orbit coupling": ["0.09 (×2): filled", "0.16: filled", "0.79: empty"]}, "charge_correction_eV": 0.57, "nearest_atoms": ["S 0.00 0.00 -0.26", "Bi -0.25 -2.40 1.23", "Bi 2.15 -0.61 -1.67", "Bi -2.38 -0.21 -1.45", "Bi 0.16 1.93 1.58", "Cl -0.09 1.55 -2.51", "O 1.91 1.97 0.27", "O -2.08 -2.26 -0.07", "O -2.30 1.65 -0.16", "O 1.98 -2.27 -0.23", "Cl -2.02 -0.33 2.52", "Cl 1.85 -0.18 2.60", "Cl 0.09 -2.27 -2.80", "O -0.17 3.60 0.10", "O 3.77 -0.25 -0.11", "O -0.10 -4.15 -0.07", "O -4.06 -0.34 -0.05", "Bi 1.88 3.62 -1.15", "Bi -2.06 3.60 -1.18", "Bi 3.84 1.63 1.24", "Bi 3.76 -2.22 1.15", "Bi -3.97 1.66 1.23", "Bi -4.02 -2.22 1.20", "Bi -2.09 -4.18 -1.32", "Bi 1.83 -4.25 -1.34"], "next_states_found": [{"higher_by_eV": {"HSE06": 0.07}, "net_spin_μB": 1, "structure": "One S lies 0.07 Å along the normal and 0.29 Å sideways from a site of O, with 4 Bi at 2.63, 2.67, 2.70 and 2.74 Å. From it, that site's other neighbours are 4 O at 2.45, 2.91, 2.95 and 3.00 Å. Of the host's atoms, these have drawn apart: Bi–Cl from 3.06 to 3.62 Å, Bi–O from 2.30 to 2.79 Å and Bi–O from 2.30 to 3.06 Å."}]}, {"charge": 0, "method": "HSE06", "net_spin_μB": 0, "structure": "One S lies on a site of O, with 4 Bi at 2.61 Å. From it, that site's other neighbours are 4 O at 2.91 Å. Of the host's atoms, these have drawn apart: Bi–O from 2.30 to 2.86 Å (×2) and Bi–O from 2.30 to 2.87 Å (×2).", "Bader_charges_e": ["S -0.86"], "one_electron_levels_in_the_gap_eV": {"HSE06": ["0.15 (×3): filled, 38% on Cl, 21% on O, 21% on S, 20% on Bi"], "r²SCAN+rVV10 with spin–orbit coupling": ["0.10 (×4): filled"]}, "nearest_atoms": ["S 0.00 0.00 0.00", "Bi -0.22 -2.14 1.48", "Bi 2.14 -0.22 -1.47", "Bi -2.14 0.23 -1.48", "Bi 0.23 2.14 1.48", "O 2.13 -1.98 -0.14", "O 1.98 2.12 0.15", "O -1.98 -2.13 0.15", "O -2.13 1.98 -0.15", "Cl 1.99 0.15 2.71", "Cl -0.15 1.98 -2.71", "Cl 0.15 -1.99 -2.71", "Cl -1.98 -0.15 2.71", "O -3.88 -0.04 -0.04", "O -0.04 3.88 0.04", "O 3.88 0.04 -0.04", "O 0.04 -3.88 0.04", "Bi -3.87 1.95 1.21", "Bi -1.95 -3.87 -1.21", "Bi 1.95 3.87 -1.21", "Bi 3.87 -1.95 1.21", "Bi -3.90 -1.93 1.25", "Bi -1.92 3.90 -1.25", "Bi 1.93 -3.90 -1.25", "Bi 3.90 1.93 1.25"]}, {"charge": -1, "method": "HSE06", "net_spin_μB": 1, "structure": "One Bi lies 1.88 Å outwards and 0.08 Å sideways from a site of Bi, with 4 Cl at 2.71 (×2) and 2.80 (×2) Å. From it, that site's other neighbours are 3 O at 3.97 and 4.04 (×2) Å. One S lies 0.35 Å along the normal and 0.31 Å sideways from a site of O, with 3 Bi at 2.58 and 2.60 (×2) Å. From it, that site's other neighbours are 4 O at 2.87 (×2) and 3.04 (×2) Å. Those two sites are 2.30 Å apart.", "largest_moments_μB": ["Bi 0.77", "S 0.07"], "Bader_charges_e": ["Bi +1.25", "S -0.83"], "one_electron_levels_in_the_gap_eV": {"HSE06": ["0.21: up, filled, 29% on Cl, 27% on O, 23% on S, 21% on Bi", "0.25: up, filled, 33% on S, 26% on Cl, 21% on O, 20% on Bi", "2.08: up, filled, 68% on Bi, 17% on Cl, 12% on S", "0.07: down, filled, 37% on Cl, 26% on O, 22% on Bi, 16% on S", "0.22: down, filled, 29% on Cl, 27% on O, 24% on S, 21% on Bi", "0.28: down, filled, 35% on S, 25% on Cl, 21% on O, 19% on Bi"], "r²SCAN+rVV10 with spin–orbit coupling": ["0.17 (×3): filled", "0.21: filled", "1.71: filled", "2.54: empty"]}, "charge_correction_eV": 0.52, "nearest_atoms": ["Bi 0.00 -0.49 3.14", "S 0.00 1.05 0.37", "Bi -2.01 1.28 -1.26", "Bi 2.01 1.28 -1.26", "Bi 0.00 3.44 1.35", "O 0.00 -2.65 -0.18", "O -2.23 -0.65 -0.22", "O 2.23 -0.65 -0.23", "Cl 1.98 1.37 3.10", "Cl -1.99 1.37 3.09", "O -1.94 3.37 0.08", "O 1.94 3.37 0.08", "Cl 1.94 -2.49 2.83", "Cl -1.94 -2.49 2.83", "Cl 0.00 3.37 -2.61", "Cl 0.00 -0.61 -2.71", "Bi -1.89 -2.49 -1.29", "Bi 1.88 -2.49 -1.30", "Bi 0.00 -4.37 1.16", "O 3.85 1.42 0.03", "O -3.85 1.41 0.03", "Bi -3.86 -0.63 1.17", "Bi 3.87 -0.63 1.17", "O 0.00 5.27 0.02", "Bi -1.92 5.20 -1.23", "Bi 1.92 5.20 -1.23", "O 1.97 -4.44 0.00", "O -1.97 -4.44 0.00", "Bi -3.88 3.33 1.26", "Bi 3.88 3.33 1.26"], "next_states_found": [{"higher_by_eV": {"HSE06": 0.37}, "net_spin_μB": 1, "structure": "One S lies 0.13 Å along the normal and 0.10 Å sideways from a site of O, with 4 Bi at 2.58, 2.60, 2.62 and 2.66 Å. From it, that site's other neighbours are 4 O at 2.88, 2.93 and 2.96 (×2) Å. Of the host's atoms, these have drawn apart: Bi–O from 2.30 to 2.86 Å, Bi–O from 2.30 to 2.87 Å, Bi–O from 2.30 to 2.89 Å and Bi–O from 2.30 to 3.33 Å."}, {"higher_by_eV": {"HSE06": 0.41}, "net_spin_μB": 1, "structure": "One S lies 0.09 Å along the normal and 0.21 Å sideways from a site of O, with 4 Bi at 2.60 (×2), 2.62 and 2.64 Å. From it, that site's other neighbours are 4 O at 2.90 (×2), 2.93 and 2.99 Å. Of the host's atoms, these have drawn apart: Bi–Cl from 3.06 to 3.52 Å, Bi–O from 2.30 to 2.86 Å, Bi–O from 2.30 to 2.95 Å and Bi–O from 2.30 to 3.12 Å."}]}, {"charge": -2, "method": "HSE06", "net_spin_μB": 0, "structure": "One Bi lies 0.17 Å beyond the sheet's outer plane of atoms, bridging two atoms, with 2 Cl at 2.57 and 2.96 Å, 1 S at 2.60 Å and 1 Bi at 3.12 Å. One Cl lies 1.21 Å outwards and 1.01 Å sideways from a site of Cl, with 1 Bi at 2.57 Å. From it, that site's other neighbours are 3 Bi at 3.20, 3.62 and 4.37 Å and 3 O at 3.92, 4.46 and 5.15 Å. One S lies 0.61 Å along the normal and 0.31 Å sideways from a site of O, with 4 Bi at 2.60, 2.62, 2.65 and 2.87 Å. From it, that site's other neighbours are 4 O at 2.90, 2.96, 3.01 and 3.12 Å. A site of Bi is empty, and around it O–O is 2.93 and 3.02 Å, against 2.73 Å in the perfect sheet.", "Bader_charges_e": ["Bi +0.90", "Cl -0.65", "S -0.85"], "one_electron_levels_in_the_gap_eV": {"HSE06": ["0.08: filled, 34% on Cl, 27% on O, 20% on Bi, 19% on S", "0.16: filled, 32% on Cl, 25% on O, 24% on S, 20% on Bi", "1.71: filled, 68% on Bi, 16% on Cl, 13% on O"], "r²SCAN+rVV10 with spin–orbit coupling": ["0.08 (×2): filled", "0.15 (×2): filled", "1.38 (×2): filled"]}, "charge_correction_eV": 2.18, "nearest_atoms": ["Bi -0.08 -0.80 2.87", "Cl -0.67 1.47 3.94", "S 0.84 0.22 0.67", "Bi -1.08 0.42 -1.12", "Bi 3.02 0.41 -1.19", "O 0.89 -3.51 -0.16", "O 3.13 -1.48 -0.13", "O -1.30 -1.56 -0.18", "Bi 1.00 2.72 1.52", "O 2.84 2.56 0.20", "O -0.99 2.56 0.19", "Bi -2.76 -1.40 1.40", "Cl -1.13 -3.57 2.80", "Bi -2.95 2.54 1.34", "O -2.89 0.54 0.18", "Cl 0.90 2.48 -2.49", "Cl 2.95 -3.44 2.65", "Cl 0.95 -1.37 -2.61", "Cl 3.14 0.85 2.98", "Cl -1.04 4.65 2.79", "Bi 2.76 -3.32 -1.24", "Bi -1.04 -3.38 -1.28", "Bi 0.92 -5.20 1.18", "Cl -4.82 0.46 2.74", "Bi 4.75 -1.51 1.29", "O 4.79 0.59 0.10", "O 0.94 4.48 0.10", "Bi -0.97 4.33 -1.15", "Bi 2.87 4.37 -1.15", "Bi 4.76 2.44 1.39"], "next_states_found": [{"higher_by_eV": {"HSE06": 0.29}, "net_spin_μB": 0, "structure": "One S lies 0.08 Å along the normal and 0.36 Å sideways from a site of O, with 4 Bi at 2.64 (×3) and 2.70 Å. From it, that site's other neighbours are 4 O at 2.94 (×2), 3.03 and 3.10 Å. Of the host's atoms, these have drawn together: Bi–Bi from 3.86 to 3.04 Å. Of the host's atoms, these have drawn apart: Bi–Cl from 3.06 to 3.52 Å, Bi–Cl from 3.06 to 3.57 Å, Bi–Cl from 3.06 to 3.67 Å, Bi–Cl from 3.06 to 4.00 Å and Bi–O from 2.30 to 2.98 Å, among others."}]}], "lowest_neutral_shapes_of_the_search": [{"method": "r²SCAN+rVV10, roughly, in the small cell", "above_the_lowest_eV": 0.0, "net_spin_μB": 0, "structure": "One S lies on a site of O, with 4 Bi at 2.58 Å. From it, that site's other neighbours are 4 O at 2.85 Å. Of the host's atoms, these have drawn apart: Bi–O from 2.30 to 2.76 Å."}, {"method": "r²SCAN+rVV10, roughly, in the small cell", "above_the_lowest_eV": 0.03, "net_spin_μB": 0, "structure": "One S lies on a site of O, with 4 Bi at 2.55 Å. From it, that site's other neighbours are 4 O at 2.82 Å."}], "run_times": ["r²SCAN+rVV10 single point in our DFT code (54 atoms): 20 s on 4 vCPUs (AMD EPYC).", "r²SCAN+rVV10 rough relaxations of the search, up to eight in turn, in our DFT code, 16 runs (54 atoms): 44 to 1,323 s each on 4 vCPUs (AMD EPYC 9755).", "relaxations with a learned potential, and not DFT (54 atoms): 4 s on one shared H100.", "r²SCAN+rVV10 single point in our DFT code, 7 runs (150 atoms): 66 to 301 s each on 16 vCPUs (AMD EPYC, AMD EPYC 9755, Intel Xeon 6975P-C).", "r²SCAN+rVV10 relaxation in our DFT code, 12 runs (150 atoms): 212 to 693 s each on 16 vCPUs (AMD EPYC 9755, Intel Xeon 6975P-C).", "HSE06 single point in our DFT code (150 atoms): 15 s on one H200.", "HSE06 relaxation in our DFT code, 22 runs (150 atoms): 18 to 58 s each on one H100.", "HSE06 search for a lower electronic state in our DFT code, 6 runs (150 atoms): 46 to 59 s each on one H100.", "r²SCAN+rVV10 search for a lower electronic state in our DFT code, 6 runs (150 atoms): 363 to 540 s each on 16 vCPUs (AMD EPYC 9755).", "screened hybrid single point in our DFT code (150 atoms): 45 s on one H200.", "screened hybrid single point with a search for a lower electronic state in our DFT code, 5 runs (150 atoms): 55 to 140 s each on one H100.", "rev-vdW-DF2 single point in our DFT code (150 atoms): 45 s on 16 vCPUs (AMD EPYC).", "rev-vdW-DF2 relaxation with a search for a lower electronic state in our DFT code, 5 runs (150 atoms): 228 to 561 s each on 16 vCPUs (AMD EPYC 9755, Intel Xeon Platinum 8488C).", "r²SCAN+rVV10 spin–orbit single point in our DFT code (150 atoms): 15 s on one H200.", "r²SCAN+rVV10 spin–orbit single point with a search for a lower electronic state in our DFT code, 5 runs (150 atoms): 18 to 47 s each on one H100."]}